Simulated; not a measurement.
{"formula": "BaZr2F10", "space_group": "C2/c", "property": "dielectric response", "method": {"name": "r²SCAN perturbation theory, at 0 K", "program": "dft", "known_error": "In our tests against measurements, in r²SCAN, electronic permittivities under 5, in transition metals' compounds, were typically 10% off (4 crystals), and static ones under 20 were 4% off (85, mostly measured at room temperature)."}, "notes": ["The indices and the reflectance, at normal incidence, hold well below the gap and above the vibrations, and the polarisability is by Clausius and Mossotti's relation. A single permittivity is a mean over directions, and the single index and the reflectance follow from the mean electronic permittivity. The principal indices are listed lowest first, and the birefringence is their spread.", "Tensors have x along a and y in the plane of a and b, and a Born tensor is that of the atom at its site's listed position, with a row for each direction of the field. An element's sites are numbered in the structure's order.", "The listed frequencies are harmonic, at Γ and transverse, with each degenerate set given once. Stability away from Γ wasn't calculated.", "The remaining notes are on the crystal's structure and ground state.", "The gap of a halide in r²SCAN is typically 25 to 35% too narrow, by our tests."], "values": {"static_permittivity": 8.05, "electronic_permittivity": 2.32, "ionic_permittivity": 5.73, "refractive_index": 1.52, "principal_refractive_indices": [1.515, 1.526, 1.526], "birefringence": 0.011, "reflectance_below_the_gap": 0.043, "electronic_polarisability_Å3_per_formula_unit": 14.6, "static_permittivity_tensor": [[7.81, 0, -0.03], [0, 7.51, 0], [-0.03, 0, 8.83]], "electronic_permittivity_tensor": [[2.3, 0, 0], [0, 2.33, 0], [0, 0, 2.33]], "born_charges_e": [{"site": "Ba", "mean": 2.78, "tensor": [[2.72, 0, 0], [0, 2.9, 0], [0.1, 0, 2.72]]}, {"site": "Zr", "mean": 4.58, "tensor": [[4.59, 0.16, 0.09], [-0.01, 4.45, 0.37], [0.02, 0.12, 4.69]]}, {"site": "F1", "mean": -1.29, "tensor": [[-1.75, 0, 0.96], [0, -0.76, 0], [0.92, 0, -1.35]]}, {"site": "F2", "mean": -1.28, "tensor": [[-1.63, 0, -0.91], [0, -0.75, 0], [-0.97, 0, -1.45]]}, {"site": "F3", "mean": -1.2, "tensor": [[-1.51, -0.24, -0.81], [-0.23, -0.7, -0.19], [-0.78, -0.2, -1.38]]}, {"site": "F4", "mean": -1.21, "tensor": [[-0.92, 0.11, 0.32], [0.18, -1.67, -0.33], [0.39, -0.38, -1.04]]}, {"site": "F5", "mean": -1.16, "tensor": [[-1.01, -0.48, 0.33], [-0.44, -1.39, 0.25], [0.33, 0.26, -1.09]]}, {"site": "F6", "mean": -1.11, "tensor": [[-0.81, -0.17, 0.04], [-0.18, -1.39, -0.55], [0.02, -0.54, -1.14]]}], "infrared_active_frequencies_cm-1": [70, 74, 85, 92, 98, 100, 110, 115, 129, 133, 141, 152, 179, 186, 201, 203, 213, 240, 253, 255, 305, 318, 332, 340, 349, 364, 385, 434, 441, 455, 482, 496, 530, 547, 596, 605], "permittivity_that_each_adds": [0.33, 0.76, 0.09, 0.41, 0.57, 0.21, 0.1, 0.22, 0.01, 0.04, 0.36, 0.18, 0.0, 0.34, 0.03, 0.2, 0.01, 0.19, 0.07, 0.01, 0.15, 0.02, 0.21, 0.02, 0.09, 0.04, 0.0, 0.26, 0.28, 0.2, 0.08, 0.0, 0.2, 0.07, 0.01, 0.0], "other_optical_frequencies_cm-1": [34, 68, 72, 81, 85, 87, 94, 102, 118, 119, 138, 144, 154, 165, 168, 173, 202, 204, 210, 219, 256, 260, 273, 306, 309, 327, 343, 383, 421, 422, 455, 458, 469, 474, 493, 534, 539, 607, 609], "highest_polar_longitudinal_frequency_cm-1": 638}, "structure": {"cell": {"a": 6.074, "b": 15.644, "c": 8.779, "beta": 106.65}, "sites": [["Ba", "4e", 0, 0.0699, 0.25], ["Zr", "8f", 0.1874, 0.3447, 0.0972], ["F", "4e", 0, 0.2988, 0.25], ["F", "4e", 0, 0.7987, 0.25], ["F", "8f", 0.1121, 0.3602, 0.5636], ["F", "8f", 0.1487, 0.2068, 0.0701], ["F", "8f", 0.194, 0.0552, 1.0001], ["F", "8f", 0.2412, 0.4328, 0.2663]], "relaxed_in": "r²SCAN", "starting_structure": "a measured one from the Crystallography Open Database"}, "ground_state": {"method": "r²SCAN", "program": "dft", "energy_above_hull_meV_per_atom": 14, "magnetic_order": "none"}, "notes_on_the_results": {"notes": ["Of the 5.73 that the ions add to the mean permittivity, 0.76 comes from the vibration at 74 cm⁻¹ (kinetic energy 52% F and 42% Ba) and 0.57 from that at 98 cm⁻¹ (43% F, 34% Ba and 23% Zr). The lowest vibration that adds 0.1 or more is at 70 cm⁻¹ (68% F, 20% Zr and 12% Ba), and adds 0.33. The polar vibrations' mean frequency, weighted by what each adds and taken over inverse squares, is 116 cm⁻¹.", "The lowest optical vibration's kinetic energy is 83% F and 16% Zr, and the highest one's 93% F.", "The structure's symmetry forbids piezoelectricity."]}, "run_times": {"this_property": ["r²SCAN DFPT Γ-point phonons, permittivity and Born charges with their ground state (26 atoms, 24 k-points, further k-points of its own for the field's response): 78 s on 16 vCPUs (AMD EPYC)."]}}